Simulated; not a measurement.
{"material": "amorphous SiO₂/largely crystalline HfO₂ with an oxide layer of 50% Dy and 50% Nd", "family": "dipole layers between amorphous silica and largely crystalline hafnia", "design": {"dopant": "Dy", "codopant": "Nd", "share": 50}, "added_cations_1e14_per_cm2": {"Dy": 3.63, "Nd": 3.63}, "method": "Learned potentials made this structure. NEP89 quenched the two films, and PET-MAD relaxed them, and then, with every mass set to 25 u, melted the middle of the stack at 5000 K, held it at 3200 K for 4.5 ps, cooled it to 1400 K in 9 ps and then to 100 K, and relaxed it. r²SCAN in our DFT code at 500 eV (PAW, Γ point, dipole correction) then relaxed it for up to 12 steps, towards 0.12 eV/Å. Atoms tagged 0 stayed where the potentials put them, and those tagged 2 moved as one body. The undoped stacks' and crystalline oxides' values were calculated beforehand in our DFT code, with the same PAW files. A threshold shift is the vacuum step of a blank, which is the same stack with a layer of HfO₂, less this stack's. The learned potential is poor for open 4f shells, so it melted Y in place of Dy, and only the DFT relaxation tells the two apart. There Dy is trivalent, with its 4f electrons held in the core, so their levels are left out of the gap. The learned potential is poor for open 4f shells, so it melted La in place of Nd, and only the DFT relaxation tells the two apart. There Nd is trivalent, with its 4f electrons held in the core, so their levels are left out of the gap.", "check_against_measurements": "This method missed its check: for six elements, differences between mean shifts were 0.32 V off, where 0.25 was allowed and predicting no change gives 0.44. That supports a large change's direction, and not its size. The other quantities are unchecked. Measured with Dy alone, in other stacks: about −0.25 V from a 1 nm cap, of which an unknown share reached the interface (Van Elshocht et al., Journal of Vacuum Science and Technology B 27, 209, 2009). No measured shift was compared for Nd.", "limits": "There is no silicon channel, gate metal or fixed charge, and the layer was put at the interface by hand. The potentials have no explicit long-range electrostatics. PET-MAD's energies favour large dipoles more than r²SCAN's do, so it probably exaggerates differences between layers. The slab's free faces can set its gap. The melt's height is fixed by an assumed volume for each oxide, which the added thickness mostly repeats.", "note": "This is one small glass. Its step scatters from glass to glass by 0.6 to 1.2 V, depending on the layer, so only the mean of many is a prediction. A state's shares are as our DFT code divides it among the atoms, and another division would give other shares.", "caution": "Some of these results are doubtful; see the notes after them.", "zero_of_the_shifts": "The blank only adds HfO₂ to HfO₂, which should shift nothing, yet its vacuum step lies 0.26 ± 0.05 V from that of the stack with no layer, for an unknown cause. So the zero of these shifts is unsure by about that much, and those from the blank were mostly more negative than the measured ones.", "threshold_shift_of_all_cells_V": {"mean": -0.592, "standard_error": 0.069, "cells": 128, "mean_from_the_stack_with_no_layer": -0.327}, "r2SCAN": {"vacuum_step_hafnia_less_silica_eV": -2.012, "slab_gap_eV": 4.16, "highest_filled_state_shares": {"Si": 0.0, "O": 0.93, "Hf": 0.04, "Dy": 0.02, "Nd": 0.01}, "lowest_empty_state_shares": {"Si": 0.0, "O": 0.4, "Hf": 0.6, "Dy": 0.0, "Nd": 0.0}, "threshold_shift_V": 0.08, "largest_force_left_eV_per_angstrom": 0.076, "dopants": {"Dy": {"effective_coordination_number": 5.24, "oxygen_bond_angstrom": 2.243, "share_of_its_oxygens_on_Si": 0.53, "share_of_its_oxygens_on_Hf": 0.47}, "Nd": {"effective_coordination_number": 5.3, "oxygen_bond_angstrom": 2.386, "share_of_its_oxygens_on_Si": 0.33, "share_of_its_oxygens_on_Hf": 0.56}}, "Si_O_Si_bridges": 42, "oxygens_on_one_Si": 13, "O_O_bonds": 0}, "structure_from_the_learned_potentials": {"cell_angstrom": [10.5, 10.5, 29.0], "elements": "Si O O O O Si Si O O O Si O Si O O Si Si O Si Si O O O O O O O Si O O Si O O O O O O O Si O Si Si O O Si O Si O O O O Si O O O O Si O O O Si O O Si O O Si O O Si Si Si O Hf Hf O O O O O O O O Hf O Hf O O O O O Hf O Hf O Hf O O O O O Hf Hf O O Hf Hf O O O O O Hf Hf O O O O Hf Hf O O O O Hf Hf O O O O Hf Hf O O Hf Hf O Hf Hf O O O Hf O O Dy O Dy O O O O Dy Nd O O Nd Dy Nd O O Nd O O", "tags": "00000101101101110010101010110010110000110110010101101101111000011010010022122212111111222121212112212111221211122211112212211211122222211221221111111111111111111111", "positions_angstrom": [[2.89, 8.423, 5.684], [7.888, 6.806, 6.032], [8.286, 2.009, 7.011], [9.665, 8.575, 5.536], [4.387, 8.602, 5.109], [9.228, 1.523, 15.149], [6.776, 9.222, 8.566], [2.047, 4.308, 11.01], [8.731, 5.926, 13.973], [8.072, 8.752, 7.702], [9.638, 8.748, 10.986], [9.422, 4.976, 10.74], [1.938, 3.24, 6.751], [7.215, 0.108, 9.283], [6.222, 8.342, 9.766], [8.752, 6.03, 9.764], [1.843, 8.073, 8.225], [3.144, 2.26, 6.272], [6.134, 7.102, 10.791], [1.388, 6.0, 6.226], [6.751, 0.632, 12.242], [4.971, 0.527, 5.519], [9.849, 7.953, 12.434], [1.742, 9.541, 5.327], [6.54, 7.322, 12.342], [8.966, 5.626, 8.221], [9.422, 7.545, 9.93], [10.104, 6.706, 13.524], [0.643, 9.047, 7.684], [0.4, 2.81, 6.447], [0.015, 1.037, 10.091], [2.182, 4.626, 5.988], [4.051, 3.042, 9.867], [5.66, 0.793, 16.135], [7.006, 9.18, 5.274], [5.868, 2.868, 5.963], [1.496, 6.551, 7.758], [10.315, 5.756, 5.929], [3.961, 9.515, 13.542], [4.526, 6.771, 10.73], [8.16, 8.385, 6.108], [7.472, 0.785, 10.766], [8.135, 8.874, 15.443], [10.125, 0.452, 6.056], [8.85, 5.644, 6.597], [6.513, 2.164, 10.384], [0.329, 9.528, 6.146], [2.352, 8.153, 9.764], [4.987, 1.571, 8.023], [9.082, 1.532, 10.838], [2.28, 6.781, 11.971], [9.874, 1.693, 7.028], [0.192, 9.94, 10.519], [3.584, 0.607, 13.772], [2.157, 7.042, 5.249], [6.721, 3.67, 13.356], [3.231, 7.711, 11.073], [1.394, 1.907, 10.409], [7.14, 6.012, 10.137], [5.635, 9.435, 7.439], [4.702, 1.822, 6.43], [6.578, 3.609, 8.325], [3.113, 8.473, 7.301], [2.03, 5.23, 12.362], [7.812, 0.869, 14.604], [1.97, 3.516, 8.336], [2.394, 3.169, 9.888], [10.328, 1.296, 8.513], [8.047, 4.34, 6.133], [5.528, 2.61, 9.184], [7.188, 3.207, 6.855], [5.518, 9.542, 5.826], [3.477, 2.049, 22.063], [10.476, 0.579, 23.456], [2.533, 7.537, 16.221], [6.972, 2.048, 22.068], [5.221, 4.536, 23.833], [5.227, 6.977, 23.884], [0.303, 1.045, 18.896], [5.228, 9.786, 23.829], [3.656, 8.149, 17.924], [5.342, 5.865, 19.079], [1.765, 5.899, 19.676], [3.428, 9.462, 19.487], [3.027, 4.704, 13.512], [0.015, 4.934, 19.794], [10.473, 4.577, 21.876], [10.471, 7.3, 22.071], [10.482, 9.828, 21.872], [1.624, 8.905, 20.115], [1.729, 9.783, 23.827], [3.457, 4.834, 19.778], [3.474, 4.577, 21.878], [1.791, 2.293, 18.428], [10.474, 2.051, 22.07], [7.066, 4.696, 19.767], [4.354, 6.587, 15.91], [3.474, 7.298, 22.074], [8.722, 4.536, 23.832], [8.703, 8.493, 20.262], [6.979, 7.296, 22.065], [5.565, 7.074, 17.466], [9.88, 8.43, 16.394], [8.727, 3.335, 20.302], [1.728, 1.724, 23.88], [3.477, 0.578, 23.454], [7.334, 10.368, 16.608], [8.72, 6.981, 23.891], [9.751, 6.778, 17.313], [4.955, 3.453, 15.517], [8.715, 0.547, 20.218], [3.48, 9.823, 21.873], [6.975, 5.83, 23.46], [8.723, 3.166, 22.358], [6.961, 0.849, 18.52], [5.227, 3.516, 20.189], [10.44, 3.592, 18.246], [3.289, 3.811, 18.071], [6.973, 0.581, 23.459], [8.724, 8.416, 22.356], [9.123, 9.624, 17.935], [1.722, 4.533, 23.832], [8.728, 9.789, 23.824], [5.256, 8.932, 20.203], [8.843, 1.982, 18.794], [1.724, 8.414, 22.356], [8.717, 5.78, 19.594], [3.25, 0.81, 18.77], [1.748, 5.795, 16.35], [5.222, 1.729, 23.886], [5.224, 3.168, 22.358], [5.227, 8.414, 22.357], [1.718, 6.975, 23.886], [6.975, 9.826, 21.875], [10.47, 5.829, 23.462], [7.156, 9.67, 19.72], [2.034, 2.169, 16.409], [1.725, 3.166, 22.356], [3.472, 5.828, 23.463], [8.31, 9.608, 11.278], [8.722, 1.729, 23.885], [6.976, 4.574, 21.877], [10.247, 9.748, 19.71], [1.83, 3.362, 20.215], [0.285, 7.494, 14.765], [2.883, 4.15, 15.654], [7.416, 3.561, 18.134], [5.715, 1.73, 14.043], [6.883, 6.001, 16.42], [10.384, 0.432, 14.871], [2.932, 8.79, 14.615], [0.499, 5.393, 13.001], [7.457, 9.231, 13.276], [9.012, 4.924, 16.425], [5.471, 9.328, 14.031], [8.786, 1.528, 16.746], [5.948, 5.586, 14.214], [1.934, 0.264, 15.346], [8.813, 3.705, 12.426], [6.538, 8.811, 17.83], [3.66, 8.98, 12.011], [5.283, 2.452, 17.684], [1.291, 9.122, 16.784], [9.54, 3.027, 14.682]]}, "structure_after_r2SCAN": {"cell_angstrom": [10.5, 10.5, 29.0], "elements": "Si O O O O Si Si O O O Si O Si O O Si Si O Si Si O O O O O O O Si O O Si O O O O O O O Si O Si Si O O Si O Si O O O O Si O O O O Si O O O Si O O Si O O Si O O Si Si Si O Hf Hf O O O O O O O O Hf O Hf O O O O O Hf O Hf O Hf O O O O O Hf Hf O O Hf Hf O O O O O Hf Hf O O O O Hf Hf O O O O Hf Hf O O O O Hf Hf O O Hf Hf O Hf Hf O O O Hf O O Dy O Dy O O O O Dy Nd O O Nd Dy Nd O O Nd O O", "tags": "00000101101101110010101010110010110000110110010101101101111000011010010022122212111111222121212112212111221211122211112212211211122222211221221111111111111111111111", "positions_angstrom": [[2.89, 8.423, 5.684], [7.888, 6.806, 6.032], [8.286, 2.009, 7.011], [9.665, 8.575, 5.536], [4.387, 8.602, 5.109], [9.081, 1.446, 14.724], [6.776, 9.222, 8.566], [2.083, 4.364, 10.872], [8.814, 5.84, 13.797], [8.072, 8.752, 7.702], [9.688, 8.772, 10.914], [9.486, 5.132, 10.764], [1.938, 3.24, 6.751], [7.219, 0.138, 9.205], [6.252, 8.373, 9.804], [8.79, 6.103, 9.732], [1.843, 8.073, 8.225], [3.144, 2.26, 6.272], [6.077, 7.026, 10.666], [1.388, 6.0, 6.226], [6.534, 0.441, 12.012], [4.971, 0.527, 5.519], [9.886, 7.883, 12.295], [1.742, 9.541, 5.327], [6.359, 7.147, 12.255], [8.966, 5.626, 8.221], [9.427, 7.626, 9.81], [10.168, 6.616, 13.346], [0.643, 9.047, 7.684], [0.4, 2.81, 6.447], [0.034, 1.059, 10.089], [2.182, 4.626, 5.988], [4.079, 3.004, 9.884], [5.518, 0.791, 15.79], [7.006, 9.18, 5.274], [5.868, 2.868, 5.963], [1.496, 6.551, 7.758], [10.315, 5.756, 5.929], [3.929, 9.479, 13.38], [4.482, 6.71, 10.472], [8.16, 8.385, 6.108], [7.47, 0.74, 10.701], [8.091, 8.786, 15.098], [10.125, 0.452, 6.056], [8.85, 5.644, 6.597], [6.593, 2.202, 10.367], [0.329, 9.528, 6.146], [2.302, 8.192, 9.752], [4.987, 1.571, 8.023], [9.085, 1.553, 10.836], [2.348, 6.814, 11.915], [9.874, 1.693, 7.028], [0.246, 9.975, 10.512], [3.508, 0.56, 13.533], [2.157, 7.042, 5.249], [6.557, 3.613, 13.101], [3.268, 7.702, 10.952], [1.414, 1.921, 10.412], [7.162, 6.009, 10.044], [5.635, 9.435, 7.439], [4.702, 1.822, 6.43], [6.578, 3.609, 8.325], [3.113, 8.473, 7.301], [2.112, 5.249, 12.217], [7.657, 0.77, 14.246], [1.97, 3.516, 8.336], [2.425, 3.152, 9.855], [10.328, 1.296, 8.513], [8.047, 4.34, 6.133], [5.555, 2.599, 9.18], [7.188, 3.207, 6.855], [5.518, 9.542, 5.826], [3.307, 1.961, 21.59], [10.306, 0.491, 22.984], [2.285, 7.438, 15.86], [6.802, 1.96, 21.595], [5.052, 4.448, 23.36], [5.058, 6.889, 23.411], [0.139, 0.955, 18.475], [5.058, 9.698, 23.357], [3.466, 8.088, 17.529], [5.128, 5.773, 18.638], [1.578, 5.817, 19.234], [3.273, 9.405, 19.055], [3.216, 4.71, 13.263], [-0.212, 4.893, 19.285], [10.304, 4.488, 21.403], [10.301, 7.212, 21.598], [10.312, 9.74, 21.399], [1.478, 8.826, 19.682], [1.559, 9.695, 23.354], [3.252, 4.758, 19.319], [3.304, 4.489, 21.405], [1.618, 2.191, 18.002], [10.304, 1.963, 21.597], [6.86, 4.612, 19.308], [4.122, 6.538, 15.531], [3.305, 7.21, 21.601], [8.552, 4.448, 23.359], [8.554, 8.401, 19.822], [6.809, 7.208, 21.592], [5.348, 7.02, 17.044], [9.694, 8.228, 16.159], [8.539, 3.263, 19.834], [1.559, 1.636, 23.407], [3.307, 0.49, 22.982], [7.162, 10.298, 16.188], [8.551, 6.892, 23.418], [9.621, 6.532, 17.014], [4.782, 3.399, 15.241], [8.566, 0.463, 19.791], [3.311, 9.734, 21.4], [6.805, 5.742, 22.987], [8.553, 3.078, 21.886], [6.821, 0.778, 18.091], [5.058, 3.408, 19.726], [10.223, 3.514, 17.786], [3.124, 3.684, 17.636], [6.804, 0.493, 22.986], [8.554, 8.328, 21.883], [8.9, 9.498, 17.579], [1.552, 4.444, 23.359], [8.559, 9.701, 23.351], [5.099, 8.838, 19.742], [8.688, 1.893, 18.358], [1.554, 8.326, 21.883], [8.472, 5.721, 19.223], [3.109, 0.754, 18.318], [1.626, 5.654, 16.076], [5.052, 1.641, 23.413], [5.054, 3.08, 21.885], [5.058, 8.326, 21.884], [1.548, 6.887, 23.413], [6.805, 9.738, 21.402], [10.3, 5.74, 22.989], [7.023, 9.575, 19.252], [1.784, 2.07, 15.999], [1.556, 3.078, 21.883], [3.302, 5.74, 22.99], [8.36, 9.64, 11.198], [8.553, 1.641, 23.412], [6.806, 4.486, 21.404], [10.106, 9.674, 19.28], [1.649, 3.282, 19.756], [0.349, 7.449, 14.576], [2.682, 4.009, 15.344], [7.225, 3.483, 17.652], [5.571, 1.689, 13.741], [6.658, 5.926, 16.005], [10.271, 0.476, 14.272], [2.804, 8.75, 14.324], [0.643, 5.333, 12.94], [7.308, 9.067, 13.043], [8.705, 4.761, 16.006], [5.397, 9.255, 13.979], [8.728, 1.37, 16.336], [5.543, 5.428, 13.936], [1.712, 0.158, 14.974], [8.582, 3.697, 12.173], [6.351, 8.74, 17.373], [3.8, 8.952, 11.829], [5.113, 2.372, 17.34], [1.053, 9.066, 16.503], [9.294, 2.991, 14.324]]}, "notes_on_the_results": {"known_limit": "Where our DFT code holds a lanthanide's 4f shell in the core, it uses pslibrary's PAW files with an added f projector. That projector was set by agreement with VASP, so a repeat in VASP isn't wholly independent. "}, "run_times": ["melt and quench of 2 cells with the learned potential PET-MAD, 64 runs (164 atoms): 3,372 to 6,911 s each on 4 vCPUs (AMD EPYC).", "r²SCAN relaxation in our DFT code, 128 runs (164 atoms): 130 to 1,704 s each on 16 vCPUs (AMD EPYC, Intel Xeon).", "HSE06 single point in our DFT code, 4 runs (164 atoms): 450 to 790 s each on 16 vCPUs (AMD EPYC)."]}